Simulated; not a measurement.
{"formula": "Rh5Ga2Si", "space_group": "Pbam", "property": "orbital make-up of the electronic states", "method": {"name": "r²SCAN, with Löwdin's projections of the states", "program": "our DFT code", "known_error": "In our tests on 61 crystals, our DFT code and VASP agreed within 0.05 eV on a centre and 1 point on a share nine times in ten, but another choice of orbitals often changes a share by 10 to 60% of itself, and typically moves a centre by 0.1 eV, or by 0.3 for an early metal's d and 0.7 for a metal's p."}, "notes": ["Our DFT code projects the states on free atoms' orbitals, made orthogonal by Löwdin's method, and our own script averages over energy, so counts and shares are approximate.", "A shell's centre is the mean energy of the middle 80% of its filled states, over all its element's atoms, and its marks are the means around their 10% and 90% points. Its count includes its share of the bonds, so a formally empty shell has one too.", "Energies are from the Fermi level, and states are counted down to −12 eV, or −17 for Ga 4s, Ga 4p and Si 3p. A shell may have gaps between its marks, so its centre is a mean and needn't be a level. Weight in a distant band can pull a mark far out, and the centre too.", "Densities of states are of both spins, and are converged to about 5%, except beside narrow peaks and in dips. Those at the Fermi level are averaged over about 0.1 eV, so beside a steep edge they take in its tail.", "The rest of the states lies in shells that aren't named, such as most elements' outer s, or in no orbital, as between the atoms. Most metals' empty p shells aren't projected on, so their neighbours' counts and shares take in part of that weight."], "values": {"filled_shells": {"Rh 4d": {"electrons_per_atom": 8.3, "centre_eV": -2.76, "lower_mark_eV": -5.3, "upper_mark_eV": -0.8}, "Ga 4s": {"electrons_per_atom": 1.1, "centre_eV": -7.49, "lower_mark_eV": -9.1, "upper_mark_eV": -2.9}, "Ga 4p": {"electrons_per_atom": 2.0, "centre_eV": -4.14, "lower_mark_eV": -7.4, "upper_mark_eV": -1.5}, "Si 3p": {"electrons_per_atom": 2.6, "centre_eV": -4.53, "lower_mark_eV": -7.0, "upper_mark_eV": -1.4}}, "states_at_the_fermi_level_per_eV_per_atom": 0.42, "mean_states_per_eV_per_atom_in_ranges_from_the_fermi_level": {"−1.5 to 0 eV": 0.99, "−0.3 to 0 eV": 0.43, "0 to 0.3 eV": 0.56, "0 to 1.5 eV": 0.38}, "shares_at_the_fermi_level_percent": {"Rh 4d": 89, "Ga 4p": 3, "Si 3p": 3, "Ga 4s": 1, "the rest": 4}, "states_at_the_fermi_level_per_eV_per_atom_of_its_element": {"Rh 4d": 0.59, "Ga 4s": 0.017, "Ga 4p": 0.052, "Si 3p": 0.094}}, "structure": {"cell": {"a": 5.272, "b": 10.067, "c": 4.055}, "sites": [["Rh", "2a", 0, 0, 0], ["Rh", "4g", 0.1354, 0.276, 0], ["Rh", "4h", 0.163, 0.6058, 0.5], ["Ga", "4h", 0.1328, 0.8593, 0.5], ["Si", "2c", 0, 0.5, 0]], "relaxed_in": "r²SCAN", "starting_structure": "a calculated one from the Alexandria database"}, "ground_state": {"method": "r²SCAN", "program": "our DFT code", "energy_above_hull_meV_per_atom": 0, "magnetic_order": "none"}, "notes_on_the_results": {"notes": ["Within 1.5 eV of the Fermi level the density of states, per eV and atom and averaged over about 0.1 eV, is highest (1.47) at −1.45 eV. Within 1.5 eV of the Fermi level it is lowest (0.21) at +1.05 eV."]}, "run_times": {"this_property": ["Our DFT code, r²SCAN single point with density of states (16 atoms, 252 k-points, 1,456-point k-mesh for the density of states): 42 s on 16 vCPUs (AMD EPYC)."]}}